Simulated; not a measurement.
{"formula": "Ba2MnPt3Sb4", "space_group": "P-4m2", "property": "electric field gradients and quadrupole couplings", "method": {"name": "r²SCAN+rVV10", "program": "dft", "known_error": "These runs use the DFT code's usual PAW data, as the ground state did."}, "notes": ["The gradients are for atoms at rest. Vzz is the tensor's principal value of largest size. A coupling is the size of eQVzz/h, for the isotope's tabulated quadrupole moment Q (Stone, IAEA, INDC(NDS)-0833, 2021). A site's number counts its element's sites in the structure's order.", "Spin–orbit coupling is left out, which can move the gradients at and beside Pt and Sb. In our tests it moved some heavy elements' by next to nothing, and Bi's in Bi₂Se₃ by over half.", "The gradients are those of the magnetic state, whose order, uneven filling of the orbitals or slight distortion can give a site a gradient or an asymmetry that the structure's symmetry forbids. Where it makes a site's atoms differ, the largest is given. An NQR line leaves out the hyperfine field of that order, which would split it.", "The remaining notes are on the crystal's structure and ground state.", "r²SCAN+rVV10 can give a metal moments that are too large, or that the real one lacks, and can choose the wrong order."], "caution": "Some of these results are doubtful; see the notes after them.", "values": {"sites": {"Ba": {"Vzz_1e21_V_per_m2": 2.49, "asymmetry": 0.98, "isotope": "137Ba", "quadrupole_coupling_size_MHz": 14.2, "highest_NQR_line_MHz": 8.15}, "Mn": {"Vzz_1e21_V_per_m2": -0.18, "asymmetry": 0.0, "isotope": "55Mn", "quadrupole_coupling_size_MHz": 1.45, "highest_NQR_line_MHz": 0.436}, "Pt1": {"Vzz_1e21_V_per_m2": -1.63, "asymmetry": 0.0, "Vzz_axis": "along c"}, "Pt2": {"Vzz_1e21_V_per_m2": -7.12, "asymmetry": 0.36, "Vzz_axis": "along c (towards a neighbouring Sb)"}, "Sb1": {"Vzz_1e21_V_per_m2": -18.9, "asymmetry": 0.0, "isotope": "121Sb", "quadrupole_coupling_size_MHz": 248, "highest_NQR_line_MHz": 74.3}, "Sb2": {"Vzz_1e21_V_per_m2": -18.4, "asymmetry": 0.0, "isotope": "121Sb", "quadrupole_coupling_size_MHz": 242, "highest_NQR_line_MHz": 72.6}, "Sb3": {"Vzz_1e21_V_per_m2": -12.6, "asymmetry": 0.08, "isotope": "121Sb", "quadrupole_coupling_size_MHz": 166, "highest_NQR_line_MHz": 49.6}}}, "structure": {"cell": {"a": 4.719, "c": 10.907}, "sites": [["Ba", "2g", 0, 0.5, 0.2503], ["Mn", "1a", 0, 0, 0], ["Pt", "1b", 0.5, 0.5, 0], ["Pt", "2g", 0, 0.5, 0.6184], ["Sb", "1c", 0.5, 0.5, 0.5], ["Sb", "1d", 0, 0, 0.5], ["Sb", "2g", 0, 0.5, 0.8683]], "relaxed_in": "r²SCAN+rVV10", "starting_structure": "a calculated one from the Alexandria database"}, "ground_state": {"method": "r²SCAN+rVV10", "program": "dft", "energy_above_hull_meV_per_atom": 45, "magnetic_order": "ferromagnetic", "kind_of_order_is_decided_in_this_method": false}, "notes_on_the_results": {"notes": ["By Löwdin's projections in the DFT code, Pt1's d orbitals hold 9.18 electrons, and dxy + dx²−y² − (dxz + dyz)/2 − dz² is 0.00, with z along the axis of Vzz; Pt2's d orbitals hold 9.07 electrons, and dxy + dx²−y² − (dxz + dyz)/2 − dz² is −0.07, with z along the axis of Vzz. These counts move charge from anions to cations, so they compare only between sites with like neighbours, and to about 0.03 electron. A positive imbalance makes Vzz more positive, but uneven p orbitals, which aren't counted, often outweigh it.", "The gradient at Pt1 and Pt2 is what is left of large parts that cancel.", "At Ba, Mn, Sb1, Sb2 and Sb3, a coarser mesh of k-points may change the gradient by up to a quarter, or by 0.04 × 10²¹ V/m² where it is small.", "We haven't compared a gradient at Pt1 and Pt2 with measurement, so the known error doesn't cover it.", "Where the asymmetry is near 1, Vzz's sign and axis say little.", "The remaining notes are on the crystal's structure and ground state.", "The magnetic order is undecided, since the lowest states are too close to rank with confidence."]}, "run_times": {"this_property": ["r²SCAN+rVV10 single point with electric field gradients (10 atoms, 1,620 k-points, spin-polarised): 3.5 min on 16 vCPUs (Intel Xeon).", "r²SCAN+rVV10 single point with electric field gradients on a coarser k-mesh as a check (10 atoms, 768 k-points, spin-polarised): 7.7 min on 4 vCPUs (Intel Xeon).", "r²SCAN+rVV10 single point (10 atoms, 512 k-points, spin-polarised): 72 s on 16 vCPUs (AMD EPYC).", "Together these used 1.8 vCPU-hours."]}}